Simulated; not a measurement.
{"formula": "GdRuO4", "space_group": "P-1", "property": "electric field gradients and quadrupole couplings", "method": {"name": "r²SCAN", "program": "dft", "known_error": "In our tests on 74 crystals, none a known magnet or with a U, 83 quadrupole couplings lay typically 10% from the measured ones, but small ones can be far off, and in four salts with nearly degenerate d orbitals Fe's Mössbauer splittings were mostly 1.6 to 3 times too large."}, "notes": ["The gradients are for atoms at rest. Vzz is the tensor's principal value of largest size. A coupling is the size of eQVzz/h, for the isotope's tabulated quadrupole moment Q (Stone, IAEA, INDC(NDS)-0833, 2021). A site's number counts its element's sites in the structure's order.", "Spin–orbit coupling is left out, which can move the gradients at and beside Gd. In our tests it moved some heavy elements' by next to nothing, and Bi's in Bi₂Se₃ by over half.", "The gradient at Gd1 and Gd2 is less sure than the known error says: in our tests on three metals, Gd's was 0.4 to 1.6 times the measured one.", "The remaining notes are on the crystal's structure and ground state.", "r²SCAN can choose the wrong magnetic order, or give one to a crystal that really has none."], "caution": "The crystal's structure or ground state is in some doubt; see the notes after the results.", "values": {"sites": {"Gd1": {"Vzz_1e21_V_per_m2": 12.5, "asymmetry": 0.3, "isotope": "155Gd", "quadrupole_coupling_size_MHz": 383, "highest_NQR_line_MHz": 194}, "Gd2": {"Vzz_1e21_V_per_m2": 18.4, "asymmetry": 0.6, "isotope": "155Gd", "quadrupole_coupling_size_MHz": 565, "highest_NQR_line_MHz": 299}, "Ru1": {"Vzz_1e21_V_per_m2": 4.33, "asymmetry": 0.6, "isotope": "101Ru", "quadrupole_coupling_size_MHz": 48.1, "highest_NQR_line_MHz": 13.6}, "Ru2": {"Vzz_1e21_V_per_m2": 3.54, "asymmetry": 0.69, "isotope": "101Ru", "quadrupole_coupling_size_MHz": 39.4, "highest_NQR_line_MHz": 11.0}, "O1": {"Vzz_1e21_V_per_m2": 7.11, "asymmetry": 0.14, "Vzz_axis": "towards a neighbouring Ru", "isotope": "17O", "quadrupole_coupling_size_MHz": 4.4, "highest_NQR_line_MHz": 1.31}, "O2": {"Vzz_1e21_V_per_m2": 7.05, "asymmetry": 0.3, "Vzz_axis": "towards a neighbouring Ru", "isotope": "17O", "quadrupole_coupling_size_MHz": 4.36, "highest_NQR_line_MHz": 1.29}, "O3": {"Vzz_1e21_V_per_m2": 6.29, "asymmetry": 0.34, "Vzz_axis": "at 18° to its shortest bond (to Ru)", "isotope": "17O", "quadrupole_coupling_size_MHz": 3.9, "highest_NQR_line_MHz": 1.14}, "O4": {"Vzz_1e21_V_per_m2": 9.4, "asymmetry": 0.18, "Vzz_axis": "along b", "isotope": "17O", "quadrupole_coupling_size_MHz": 5.82, "highest_NQR_line_MHz": 1.73}, "O5": {"Vzz_1e21_V_per_m2": 9.01, "asymmetry": 0.18, "Vzz_axis": "along b", "isotope": "17O", "quadrupole_coupling_size_MHz": 5.58, "highest_NQR_line_MHz": 1.66}, "O6": {"Vzz_1e21_V_per_m2": 7.66, "asymmetry": 0.06, "Vzz_axis": "at 22° to its shortest bond (to Ru)", "isotope": "17O", "quadrupole_coupling_size_MHz": 4.74, "highest_NQR_line_MHz": 1.42}, "O7": {"Vzz_1e21_V_per_m2": 6.82, "asymmetry": 0.18, "Vzz_axis": "towards a neighbouring Ru", "isotope": "17O", "quadrupole_coupling_size_MHz": 4.22, "highest_NQR_line_MHz": 1.26}, "O8": {"Vzz_1e21_V_per_m2": 6.62, "asymmetry": 0.22, "Vzz_axis": "towards a neighbouring Ru", "isotope": "17O", "quadrupole_coupling_size_MHz": 4.1, "highest_NQR_line_MHz": 1.22}}}, "structure": {"cell": {"a": 5.373, "b": 7.443, "c": 7.484, "alpha": 79.84, "beta": 87.46, "gamma": 89.53}, "sites": [["Gd", "2i", 0.2023, 0.4013, 0.3244], ["Gd", "2i", 0.2665, 0.8955, 0.3616], ["Ru", "2i", 0.2398, 0.2979, 0.834], ["Ru", "2i", 0.2814, 0.8019, 0.836], ["O", "2i", 0.0233, 0.8758, 0.67], ["O", "2i", 0.0424, 0.3268, 0.6136], ["O", "2i", 0.0871, 0.799, 0.0556], ["O", "2i", 0.1577, 0.5535, 0.8343], ["O", "2i", 0.3694, 0.0532, 0.8273], ["O", "2i", 0.3998, 0.2929, 0.0608], ["O", "2i", 0.4733, 0.629, 0.3094], ["O", "2i", 0.4989, 0.1772, 0.3889]], "relaxed_in": "r²SCAN", "starting_structure": "a guess, made by putting other elements into another crystal's structure, and relaxing or resizing it with learned potentials"}, "ground_state": {"method": "r²SCAN", "program": "dft", "energy_above_hull_meV_per_atom": 0, "magnetic_order": "ferrimagnetic", "kind_of_order_is_decided_in_this_method": false}, "notes_on_the_results": {"notes": ["By Löwdin's projections, O4's p orbital along the axis of Vzz holds 1.50 electrons, and the two across it 1.70 each on average; O5's p orbital along the axis of Vzz holds 1.49 electrons, and the two across it 1.69 each on average; O6's p orbital along the axis of Vzz holds 1.51 electrons, and the two across it 1.69 each on average. These counts move charge from anions to cations, so they compare only between sites with like neighbours, and to about 0.03 electron. In our tests such counts followed large changes of a gradient, but not always those of about 10%.", "The gradients are those of the magnetic state, whose order, uneven filling of the orbitals or slight distortion can give a site a gradient or an asymmetry that the structure's symmetry forbids. Where it makes a site's atoms differ, the largest is given. Vzz runs from +4.19 to +4.33 at Ru1. An NQR line leaves out the hyperfine field of that order, which would split it.", "The remaining notes are on the crystal's structure and ground state.", "The crystal's relaxation began in space group P2_1/c with 24 atoms in the primitive cell, and didn't keep that symmetry.", "The magnetic order is undecided, since the lowest states are too close to rank with confidence.", "The magnetic order is in doubt, since the runs that ranked the orders may have filled the orbitals differently.", "Without a U, the gap in r²SCAN of a compound with moments on an open d shell can be several times too narrow.", "The ground state leaves out spin–orbit coupling, which is strong on Ru, and can change or remove the moments, and with them the order and any gap."]}, "run_times": {"this_property": ["r²SCAN single point with electric field gradients (24 atoms, 128 k-points, spin-polarised): 2.1 min on 16 vCPUs (AMD EPYC).", "r²SCAN single point (24 atoms, 128 k-points, spin-polarised): 2.8 min on 16 vCPUs (AMD EPYC).", "Together these used 79 vCPU-minutes."]}}